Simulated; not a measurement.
{"formula": "Na6MnSe4", "space_group": "P6_3mc", "property": "band gap and magnetic moments under pressure", "method": {"name": "r²SCAN+rVV10, from cells of slightly less and more volume with the shape and atoms relaxed, at 0 K", "program": "dft", "known_error": "In our tests of r²SCAN on nine mostly stiff crystals without moments, the gap's dE/d ln V was on average 1.0 eV from the measured one and its dE/dP 7 meV per GPa, though a soft crystal's error per GPa can be many times that, and those tests say nothing of a magnet's slopes."}, "notes": ["The remaining notes are on the crystal's structure and ground state.", "Without a U, the gap in r²SCAN+rVV10 of a compound with moments on an open d shell can be several times too narrow.", "r²SCAN+rVV10 can choose the wrong magnetic order, or give one to a crystal that really has none."], "values": {"gap_slope_with_pressure_meV_per_GPa": 63.9, "gap_slope_with_log_volume_eV": -1.84, "least_direct_gap_slope_with_log_volume_eV": -1.84, "log_moment_slope_with_log_volume": 0.02, "hydrostatic_bulk_modulus_GPa": 28.9}, "structure": {"cell": {"a": 9.308, "c": 7.144}, "sites": [["Na", "6c", 0.1476, 0.8524, 0], ["Na", "6c", 0.4702, 0.5298, 0.3298], ["Mn", "2b", "1/3", "2/3", 0.7099], ["Se", "2b", "1/3", "2/3", 0.0635], ["Se", "6c", 0.1849, 0.8151, 0.6011]], "relaxed_in": "r²SCAN+rVV10", "starting_structure": "a measured one from the Crystallography Open Database"}, "ground_state": {"method": "r²SCAN+rVV10", "program": "dft", "energy_above_hull_meV_per_atom": 0, "band_gap_eV": 2.06, "magnetic_order": "antiferromagnetic"}, "notes_on_the_results": {"notes": ["With 2% less and more volume (steps of 0.02 in ln V), and the shape and atoms relaxed, in the same magnetic order, the pressure changes by +0.60 and −0.55 GPa, which is a bulk modulus of 28.9 GPa. Each 1% of volume changes a by 0.28% and c by 0.45%.", "The r²SCAN+rVV10 gap changes by +37 meV when squeezed and by −37 meV when stretched, so dE/d ln V is −1.84 eV and dE/dP is 63.9 meV per GPa.", "The gap stays direct, so the least direct gap has nearly the same slope.", "The integral of the spin density's size, which is 0.46 μB per atom, changes by −0.05% when squeezed and by +0.04% when stretched, so d ln m/d ln V is 0.02."]}, "run_times": {"this_property": ["r²SCAN+rVV10 relaxation in a fixed cell, 7 runs (44 atoms, 45 k-points, spin-polarised): from 61 s (3 steps) to 2.5 min (4 steps) on 16 vCPUs (AMD EPYC), summing to 13 min.", "r²SCAN+rVV10 single point with band energies, 3 runs (44 atoms, 45 k-points, spin-polarised): from 82 s (bands at 22 k-points) to 1.9 min (bands at 31 k-points) on 16 vCPUs (AMD EPYC), summing to 4.8 min.", "Together these used 4.7 vCPU-hours."]}}